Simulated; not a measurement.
{"series": "Exchange of hydroxide, oxide or water for H₂O₂, to give Mo(VI) with n × peroxide, at a net charge of 0", "what_changes": "the number of ligands, n", "about": "These values are gathered from the members' own records, and the series may have further members that aren't given here. A pair of members is compared in the methods that have both. The methods disagree on it if two put it in opposite orders, each by more than any stated margin, and it's otherwise too close to tell if one is within that margin. Signs are counted likewise. A percentage is null where the mean size is within the margin. Agreement between methods doesn't show that they're right.", "quantities": [{"quantity": "log₁₀ K of exchange, with 12 outer waters", "methods_and_checks": ["Single points in def2-TZVPD and SMD water, with any CCSD(T) in a local approximation (DLPNO) and near its basis limit, on B3LYP-D4's structures and vibrations of the lowest forms that a learned potential proposed, at 25 °C. Any CCSD(T) has ωB97M-V's outer waters. All methods share their arrangements, which scatter by about 6 kJ/mol a solute, so small differences between members may be chance. We found too few measured constants of this sort to check it. As a rough guide, this is the check of our binding constants. Against 553 binding constants that were measured, or follow from measured constants, ωB97M-V's values with 12 outer waters were 2.5 powers of ten off on average (50% of their mean size), with a mean error of +1.8.", "The local approximation can err more for a metal's oxo ions than for other species. On seven such reactions it was within 0.04 eV of canonical CCSD(T) for four, and off by 1.0, 2.2 and 2.3 powers of ten for the rest, the last being for HMnO₄'s pKa with no outer waters, which it puts at −2.0 against the canonical −4.3 (about 50% off)."], "members": [{"member": "n = 1", "note": "[MoO₂(OH)₂(H₂O)] + H₂O₂ ⇌ [MoO₂(O₂)(H₂O)₂] + H₂O.", "ωB97M-V": 6.1, "PBE0-D3(BJ)": 6.4, "r²SCAN-D4": 7.5, "CCSD(T)": 8.2}, {"member": "n = 2", "note": "[MoO₂(O₂)(H₂O)₂] + H₂O₂ ⇌ [MoO(O₂)₂(H₂O)₂] + H₂O.", "ωB97M-V": 5.6, "PBE0-D3(BJ)": 4.3, "r²SCAN-D4": 5.9, "CCSD(T)": 6.7}, {"member": "n = 3", "note": "[MoO(O₂)₂(H₂O)₂] + H₂O₂ ⇌ [MoO(H₂O₂)(O₂)₂(H₂O)] + H₂O.", "ωB97M-V": -2.7, "PBE0-D3(BJ)": -1.9, "r²SCAN-D4": -2.5, "CCSD(T)": -3.1}], "agreement": {"margin": 0.5, "all methods": {"on_each_member's_sign": {"agree": 3, "disagree": 0}, "on_each_pair's_order": {"agree": 2, "disagree": 0, "too_close_to_tell": 1}}, "PBE0-D3(BJ) against ωB97M-V": {"on_each_member's_sign": {"agree": 3, "disagree": 0}, "on_each_pair's_order": {"agree": 2, "disagree": 0, "too_close_to_tell": 1}, "mean_difference": -0.0667, "mean_absolute_difference_as_percent_of_the_mean_size": 16.7, "mean_absolute_difference_in_changes_between_members_as_percent_of_their_mean_size": 23.9}, "r²SCAN-D4 against ωB97M-V": {"on_each_member's_sign": {"agree": 3, "disagree": 0}, "on_each_pair's_order": {"agree": 2, "disagree": 0, "too_close_to_tell": 1}, "mean_difference": 0.633, "mean_absolute_difference_as_percent_of_the_mean_size": 13.2, "mean_absolute_difference_in_changes_between_members_as_percent_of_their_mean_size": 13.6}, "CCSD(T) against ωB97M-V": {"on_each_member's_sign": {"agree": 3, "disagree": 0}, "on_each_pair's_order": {"agree": 2, "disagree": 0, "too_close_to_tell": 1}, "mean_difference": 0.933, "mean_absolute_difference_as_percent_of_the_mean_size": 25.0, "mean_absolute_difference_in_changes_between_members_as_percent_of_their_mean_size": 28.4}}}, {"quantity": "log₁₀ K of exchange, with no outer waters", "methods_and_checks": ["Single points in def2-TZVPD and SMD water, with any CCSD(T) in a local approximation (DLPNO) and near its basis limit, on B3LYP-D4's structures and vibrations of the lowest forms that a learned potential proposed, at 25 °C. Each species' form was chosen by ωB97M-V, allowing for outer waters, and so needn't be its lowest without them, or in another method. We found too few measured constants of this sort to check it. As a rough guide, this is the check of our binding constants. Against 553 binding constants that were measured, or follow from measured constants, ωB97M-V's values with no outer waters were 9.3 powers of ten off on average (185% of their mean size), with a mean error of +9.3.", "The local approximation can err more for a metal's oxo ions than for other species. On seven such reactions it was within 0.04 eV of canonical CCSD(T) for four, and off by 1.0, 2.2 and 2.3 powers of ten for the rest, the last being for HMnO₄'s pKa with no outer waters, which it puts at −2.0 against the canonical −4.3 (about 50% off)."], "members": [{"member": "n = 1", "note": "[MoO₂(OH)₂(H₂O)] + H₂O₂ ⇌ [MoO₂(O₂)(H₂O)₂] + H₂O.", "ωB97M-V": 0.3, "PBE0-D3(BJ)": 0.7, "r²SCAN-D4": 2.7, "LC-ωPBE-D3(BJ)": 0.0, "CCSD(T)": 2.5}, {"member": "n = 2", "note": "[MoO₂(O₂)(H₂O)₂] + H₂O₂ ⇌ [MoO(O₂)₂(H₂O)₂] + H₂O.", "ωB97M-V": 6.5, "PBE0-D3(BJ)": 5.6, "r²SCAN-D4": 7.6, "LC-ωPBE-D3(BJ)": 6.1, "CCSD(T)": 7.6}, {"member": "n = 3", "note": "[MoO(O₂)₂(H₂O)₂] + H₂O₂ ⇌ [MoO(H₂O₂)(O₂)₂(H₂O)] + H₂O.", "ωB97M-V": -3.1, "PBE0-D3(BJ)": -2.5, "r²SCAN-D4": -2.8, "LC-ωPBE-D3(BJ)": -3.0, "CCSD(T)": -3.5}], "agreement": {"margin": 0.5, "all methods": {"on_each_member's_sign": {"agree": 2, "disagree": 0, "too_close_to_tell": 1}, "on_each_pair's_order": {"agree": 3, "disagree": 0}}, "PBE0-D3(BJ) against ωB97M-V": {"on_each_member's_sign": {"agree": 2, "disagree": 0, "too_close_to_tell": 1}, "on_each_pair's_order": {"agree": 3, "disagree": 0}, "mean_difference": 0.0333, "mean_absolute_difference_as_percent_of_the_mean_size": 19.2, "mean_absolute_difference_in_changes_between_members_as_percent_of_their_mean_size": 15.6}, "r²SCAN-D4 against ωB97M-V": {"on_each_member's_sign": {"agree": 2, "disagree": 0, "too_close_to_tell": 1}, "on_each_pair's_order": {"agree": 3, "disagree": 0}, "mean_difference": 1.27, "mean_absolute_difference_as_percent_of_the_mean_size": 38.4, "mean_absolute_difference_in_changes_between_members_as_percent_of_their_mean_size": 21.9}, "LC-ωPBE-D3(BJ) against ωB97M-V": {"on_each_member's_sign": {"agree": 2, "disagree": 0, "too_close_to_tell": 1}, "on_each_pair's_order": {"agree": 3, "disagree": 0}, "mean_difference": -0.2, "mean_absolute_difference_as_percent_of_the_mean_size": 8.1, "mean_absolute_difference_in_changes_between_members_as_percent_of_their_mean_size": 5.2}, "CCSD(T) against ωB97M-V": {"on_each_member's_sign": {"agree": 2, "disagree": 0, "too_close_to_tell": 1}, "on_each_pair's_order": {"agree": 3, "disagree": 0}, "mean_difference": 0.967, "mean_absolute_difference_as_percent_of_the_mean_size": 37.4, "mean_absolute_difference_in_changes_between_members_as_percent_of_their_mean_size": 27.1}}}, {"quantity": "the product's shortest bond from the centre to that ligand, in Å", "methods_and_checks": ["B3LYP-D4 in C-PCM water, with no outer waters. Each species' form was chosen by ωB97M-V, allowing for outer waters, and so needn't be its lowest without them, or in another method."], "members": [{"member": "n = 1", "note": "In [MoO₂(O₂)(H₂O)₂].", "B3LYP-D4": 1.95}, {"member": "n = 2", "note": "In [MoO(O₂)₂(H₂O)₂].", "B3LYP-D4": 1.927}, {"member": "n = 3", "note": "In [MoO(H₂O₂)(O₂)₂(H₂O)].", "B3LYP-D4": 1.93}]}]}